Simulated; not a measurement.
{"formula": "Nb3SBr7", "space_group": "P3m1", "property": "large polarons", "method": {"name": "r²SCAN+rVV10, by Fröhlich's model and Feynman's solution of it, from the band masses, the Born charges and the vibrations at Γ, with the response to a field in r²SCAN", "program": "dft", "known_error": "In our tests on six simple semiconductors and halides, the electrons' coupling lay within 20% of the value that follows from measurements in five (listed by Devreese, arXiv:cond-mat/0004497) and was half of it in CuCl (whose measured phonon we took from memory), and holes, edges of d or f bands and compounds of Pb, Bi or Po weren't tested."}, "notes": ["Spin–orbit coupling is left out. Where an edge is made of the levels of Br, other than s levels, it can change that carrier's mass severalfold, and the other values change with the mass.", "Masses are in electron masses, at the polar phonons' energy from each band edge, and α is the Fröhlich coupling. The model leaves out short-range forces, which can trap a carrier whatever its α."], "caution": "Some of these results are doubtful; see the notes after them.", "values": {"electron_frohlich_coupling": null, "electron_polaron_binding_meV": null, "electron_polaron_mass_m_e": null, "hole_frohlich_coupling": 1.66, "hole_polaron_binding_meV": 39, "hole_polaron_mass_m_e": 5.5, "mean_longitudinal_polar_phonon_meV": 23}, "structure": {"cell": {"a": 7.114, "c": 6.32}, "sites": [["Nb", "3d", 0.1347, 0.8653, 0], ["S", "1a", 0, 0, 0.2729], ["Br", "1b", "1/3", "2/3", 0.7775], ["Br", "3d", 0.5017, 0.4983, 0.2283], ["Br", "3d", 0.8308, 0.1692, 0.7324]], "relaxed_in": "r²SCAN+rVV10", "starting_structure": "a calculated one from the Materials Project"}, "ground_state": {"method": "r²SCAN+rVV10", "program": "dft", "energy_above_hull_meV_per_atom": 0, "magnetic_order": "none"}, "notes_on_the_results": {"notes": ["ε∞ is 6.28 and ε₀ is 8.00, and 1/ε∞ − 1/ε₀, as a mean over directions, is 0.0323. The longitudinal polar modes that screen most lie between 12 and 29 meV.", "Electrons, at M: the conductivity mass is 2.1, and α uses ⟨√m⟩² = 2.4. Summed over the polar modes, α is 1.28, and with a mean phonon of 23 meV the length √(ħ/2mω) is 8.3 Å. The polaron is bound by 29.8 meV, and its mass is 2.7. With the band's anisotropy, the coupling is taken to add to the polaron's mass as α = 1.46 would in a round band. By direction and band, the masses run from about 1.5 to 9.8 or more, so one mass stands for them only roughly. None of these numbers for the electrons counts as a value, since in r²SCAN+rVV10 another valley at Γ, or a flat stretch of the band, lies within 0.05 eV of their edge, and the model leaves that out.", "Holes, at M: the conductivity mass is 3.6, and α uses ⟨√m⟩² = 4.3. Summed over the polar modes, α is 1.66, and with a mean phonon of 23 meV the length √(ħ/2mω) is 6.2 Å. The polaron is bound by 38.9 meV, and its mass is 5.5. With the band's anisotropy, the coupling is taken to add to the polaron's mass as α = 2.20 would in a round band. By direction and band, the masses run from about 1.7 to 14 or more, so one mass stands for them only roughly.", "With so narrow a calculated gap, ε∞ and a light band's mass can be far off, and the polarons' values with them.", "The remaining notes are on the crystal's structure and ground state.", "At its size, the gap in r²SCAN+rVV10 is typically 20 to 40% too narrow, by our tests, and can be under half the real one."]}, "run_times": {"this_property": ["r²SCAN+rVV10 finite-difference Γ-point phonons with their ground state (11 atoms, 5×5×5 k-mesh): 69 s on 16 vCPUs (AMD EPYC).", "r²SCAN DFPT permittivity and Born charges with their ground state (11 atoms, 5×5×5 k-mesh, further k-points of its own for the field's response): 13 s on 16 vCPUs (AMD EPYC).", "r²SCAN+rVV10 single point with band energies (11 atoms, 5×5×5 k-mesh, bands at 98 k-points): 12 s on 16 vCPUs (AMD EPYC).", "r²SCAN+rVV10 single point with band energies, 2 runs (11 atoms, 5×5×5 k-mesh, bands at 11 k-points): 8 to 13 s each on 4 vCPUs (AMD EPYC).", "Together these used 26 vCPU-minutes."]}}